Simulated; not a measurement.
{"material": "amorphous Si₅₉Al₄₁ oxynitride with 54% N", "family": "silicate glasses and oxynitrides", "design": {"base": "Si", "second": "Al", "second_percent": 41, "third": null, "third_percent": 0, "fourth": null, "fourth_percent": 0, "nitrogen": 54}, "nominal_atomic_percent": {"Al": 16.99, "N": 31.62, "O": 26.94, "Si": 24.45}, "method": "One cell of this glass, which learned potentials quenched from the melt and DFT then relaxed. One cell's values scatter about the glass's. Springs kept the hot anions from pairing. So fast a quench leaves more disorder than a real glass has, and the composition may really crystallise or unmix. VASP then calculated the cells in r²SCAN+rVV10 at one k-point, without spin. A cell counts as relaxed if no force is over 0.15 eV/Å. A learned potential proposes how the ions follow a strain or a field, and directions in which it slides are pinned. That can leave one cell's modulus a fifth too high. The moduli are Voigt's averages, an upper bound. Neighbours are counted within 1.32 times the cation's usual distance to its three nearest anions, and their means are over the cations. The mean bond length averages each kind of bond's median. The formation energy is from the elements' crystals and molecules, whose runs had their own cutoff and k-meshes, with no correction. The electrons' responses are plain r²SCAN's. The spectrum is of independent electrons on a finer mesh, with the empty bands raised by HSE06's shift. Tauc's line is fitted where α is 30,000 to 200,000 per cm, and no gap is given where it ends well below the cells' lowest transitions. The index is at 633 nm, from ε∞ in a finite field, with that spectrum's dispersion.", "check_against_measurements": {"summary": "Against measurements on dense films and bulk glasses of oxides and oxynitrides, this method's mean error, and its root-mean-square error in a change, were: density 1% low and 5% (45 cases); Young's modulus 18% low and 21% (29 cases); index 1% high and 3% (34 cases); dielectric constant κ 3% low and 37% (76 cases); Tauc gap 13% low and 23% (31 cases, and 1 with no value). Over amorphous materials of all sorts, they were 1% high and 2% for 50 bond lengths, and 1% high and 13% for 53 coordination numbers. No formation energy or thermal conductivity was compared.", "properties": {"density": {"bar": "met", "least_change_taken_as_resolved": "12%"}, "Young's modulus": {"bar": "missed, with an error in a change of 21% (23% among films), against a bar of 11% and 64% for predicting no change", "least_change_taken_as_resolved": "26%"}, "refractive index": {"bar": "missed, with an error in a change of 4.1% among films, against a bar of 3.5% and 19% for predicting no change", "least_change_taken_as_resolved": "7%"}, "dielectric constant κ": {"bar": "missed, with an error in a change of 37% (45% among films), against a bar of 15% and 90% for predicting no change", "least_change_taken_as_resolved": "45%"}, "Tauc gap": {"bar": "missed, with an error in a change of 23%, against a bar of 9% and 39% for predicting no change", "least_change_taken_as_resolved": "26%"}, "mean bond length": {"bar": "missed, with an error in a change of 2.7% among films, against a bar of 2% and 22% for predicting no change", "least_change_taken_as_resolved": "4%"}, "mean coordination number": {"bar": "missed, with an error in a change of 13% (15% among films), against a bar of 10% and 69% for predicting no change", "least_change_taken_as_resolved": "17%"}}}, "atoms_in_the_cell": {"Al": 17, "N": 31, "O": 27, "Si": 24}, "density_g_per_cm3": 2.983, "youngs_modulus_gpa": 203.093, "mean_coordination": 4.098, "mean_bond_length_angstrom": 1.754, "formation_energy_ev_per_atom": -2.005, "static_dielectric_constant": 7.755, "refractive_index": 1.846, "tauc_gap_ev": 4.991, "bulk_modulus_gpa": 143.822, "shear_modulus_gpa": 80.296, "electronic_dielectric_constant": 3.333, "hse06_gap_between_levels_at_gamma_ev": 4.566, "failures": [], "structure_from_the_learned_potential": {"cubic_cell_side_angstrom": 10.372, "positions_angstrom": {"Al": [[0.812, 8.829, 4.192], [0.946, 9.274, 8.736], [10.053, 10.069, 6.231], [8.001, 4.155, 3.226], [1.002, 8.821, 1.373], [3.89, 2.902, 0.392], [1.848, 3.926, 1.759], [1.274, 1.202, 2.607], [2.257, 1.275, 5.416], [8.873, 7.173, 5.779], [3.741, 7.99, 1.948], [4.501, 10.032, 3.561], [3.535, 6.893, 4.954], [8.224, 2.946, 8.946], [9.726, 1.829, 4.136], [5.604, 4.701, 6.271], [3.109, 5.909, 10.355]], "N": [[1.255, 2.252, 4.181], [2.598, 6.786, 6.616], [8.616, 5.456, 1.985], [2.114, 2.162, 1.31], [5.824, 9.758, 9.955], [7.398, 0.289, 7.661], [7.806, 7.507, 7.274], [2.149, 7.23, 1.47], [2.54, 9.412, 7.871], [8.633, 1.446, 9.965], [9.834, 1.356, 2.398], [0.988, 10.067, 0.033], [3.88, 0.876, 4.748], [9.423, 3.618, 4.428], [5.155, 1.777, 1.031], [5.925, 5.505, 7.873], [7.224, 7.737, 1.495], [7.236, 4.676, 5.13], [5.275, 3.002, 3.569], [1.032, 4.937, 2.986], [8.378, 9.036, 9.596], [5.468, 6.58, 5.576], [7.96, 7.136, 4.136], [10.184, 7.779, 2.523], [3.341, 1.061, 9.681], [6.006, 5.51, 2.863], [9.822, 5.665, 6.256], [4.144, 4.432, 9.791], [5.103, 8.32, 7.655], [9.341, 4.091, 9.845], [8.432, 2.974, 7.067]], "O": [[6.485, 1.647, 5.485], [8.963, 0.885, 5.466], [0.014, 7.879, 8.236], [7.537, 2.538, 2.183], [3.016, 7.205, 9.24], [6.01, 0.444, 3.185], [8.878, 6.608, 9.856], [10.047, 0.057, 7.946], [9.866, 8.556, 5.409], [6.739, 5.324, 0.168], [1.762, 7.311, 4.159], [1.159, 10.233, 5.319], [1.148, 4.874, 8.162], [2.388, 1.618, 7.11], [4.147, 8.259, 3.686], [1.554, 4.761, 0.228], [0.988, 2.427, 9.335], [4.828, 0.591, 7.617], [4.605, 3.311, 6.107], [1.602, 4.418, 5.648], [7.788, 10.28, 1.514], [3.619, 4.209, 1.862], [4.04, 9.731, 1.624], [1.534, 9.805, 2.815], [3.674, 5.342, 4.13], [4.696, 6.856, 0.967], [6.526, 3.206, 9.15]], "Si": [[5.697, 4.567, 9.237], [3.306, 7.875, 7.812], [3.246, 0.587, 7.976], [6.138, 7.051, 7.183], [8.828, 7.668, 8.653], [0.626, 4.027, 9.418], [6.193, 6.384, 1.381], [7.231, 9.156, 0.486], [6.625, 6.158, 4.399], [1.688, 1.266, 10.273], [5.857, 9.844, 8.169], [5.967, 1.884, 2.475], [4.983, 2.139, 5.062], [8.775, 4.285, 5.941], [0.812, 3.931, 4.336], [7.709, 1.516, 6.474], [8.632, 0.17, 8.878], [8.577, 7.134, 2.552], [1.214, 5.612, 6.712], [8.536, 5.291, 0.3], [1.172, 6.612, 2.759], [4.584, 4.495, 3.151], [8.588, 1.307, 1.3], [4.605, 0.33, 0.367]]}}, "structure_relaxed_by_dft": {"cubic_cell_side_angstrom": 10.363, "positions_angstrom": {"Al": [[0.818, 8.824, 4.185], [0.954, 9.256, 8.73], [10.063, 10.061, 6.224], [7.988, 4.149, 3.237], [0.994, 8.812, 1.371], [3.878, 2.899, 0.387], [1.844, 3.921, 1.759], [1.288, 1.196, 2.606], [2.264, 1.277, 5.411], [8.866, 7.176, 5.771], [3.728, 7.984, 1.938], [4.498, 10.014, 3.555], [3.526, 6.879, 4.951], [8.206, 2.946, 8.942], [9.724, 1.824, 4.129], [5.604, 4.698, 6.266], [3.1, 5.915, 10.353]], "N": [[1.262, 2.254, 4.173], [2.591, 6.784, 6.611], [8.599, 5.45, 1.997], [2.123, 2.161, 1.306], [5.823, 9.751, 9.943], [7.397, 0.294, 7.661], [7.8, 7.509, 7.265], [2.139, 7.212, 1.457], [2.539, 9.417, 7.852], [8.624, 1.448, 9.962], [9.843, 1.354, 2.391], [0.991, 10.056, 0.032], [3.888, 0.866, 4.752], [9.416, 3.613, 4.429], [5.154, 1.783, 1.024], [5.937, 5.503, 7.867], [7.209, 7.731, 1.493], [7.226, 4.672, 5.12], [5.272, 2.995, 3.564], [1.021, 4.929, 2.984], [8.381, 9.026, 9.596], [5.452, 6.574, 5.577], [7.939, 7.144, 4.139], [10.171, 7.776, 2.52], [3.343, 1.063, 9.67], [5.988, 5.511, 2.864], [9.808, 5.663, 6.243], [4.126, 4.431, 9.775], [5.097, 8.318, 7.652], [9.328, 4.082, 9.849], [8.43, 2.974, 7.069]], "O": [[6.506, 1.64, 5.458], [8.976, 0.893, 5.472], [0.021, 7.861, 8.233], [7.535, 2.531, 2.187], [2.996, 7.207, 9.23], [6.004, 0.431, 3.176], [8.852, 6.594, 9.844], [10.043, 0.046, 7.941], [9.868, 8.549, 5.396], [6.724, 5.314, 0.175], [1.759, 7.297, 4.154], [1.174, 10.227, 5.305], [1.133, 4.875, 8.157], [2.385, 1.633, 7.101], [4.139, 8.243, 3.68], [1.549, 4.759, 0.231], [0.989, 2.428, 9.324], [4.83, 0.6, 7.604], [4.619, 3.3, 6.113], [1.596, 4.416, 5.656], [7.787, 10.27, 1.515], [3.613, 4.209, 1.858], [4.043, 9.721, 1.622], [1.542, 9.793, 2.806], [3.666, 5.32, 4.141], [4.682, 6.851, 0.95], [6.509, 3.198, 9.141]], "Si": [[5.678, 4.561, 9.221], [3.3, 7.879, 7.803], [3.248, 0.599, 7.963], [6.131, 7.052, 7.178], [8.821, 7.661, 8.646], [0.619, 4.029, 9.414], [6.174, 6.379, 1.384], [7.224, 9.148, 0.488], [6.61, 6.16, 4.397], [1.689, 1.266, 10.262], [5.856, 9.841, 8.16], [5.964, 1.876, 2.469], [4.993, 2.128, 5.059], [8.764, 4.281, 5.938], [0.813, 3.929, 4.342], [7.714, 1.515, 6.47], [8.632, 0.17, 8.879], [8.56, 7.135, 2.555], [1.207, 5.62, 6.71], [8.525, 5.281, 0.311], [1.164, 6.602, 2.752], [4.576, 4.487, 3.15], [8.59, 1.305, 1.304], [4.608, 0.335, 0.362]]}}, "run_times": ["melt and quench on the learned potential PET-MAD-S 1.6 (with VASP's single points, to correct its pressure), 6 runs (94 to 99 atoms): 6,907 to 8,104 s each on 4 vCPUs (AMD EPYC).", "r²SCAN+rVV10 relaxation in VASP, 6 runs (94 to 99 atoms): 170 to 372 s each on 16 vCPUs (AMD EPYC, Intel Xeon).", "r²SCAN response to a field in VASP, 4 runs (99 atoms): 734 to 982 s each on 16 vCPUs (AMD EPYC).", "r²SCAN+rVV10 force constants in VASP, 4 runs (99 atoms): 424 to 783 s each on 16 vCPUs (AMD EPYC).", "r²SCAN+rVV10 elastic constants in VASP, 6 runs (94 to 99 atoms): 501 to 1,068 s each on 16 vCPUs (AMD EPYC, Intel Xeon).", "HSE06 levels in VASP, 4 runs (99 atoms): 110 to 130 s each on 16 vCPUs (AMD EPYC).", "r²SCAN optical spectrum in VASP, 4 runs (99 atoms): 496 to 602 s each on 16 vCPUs (AMD EPYC)."]}